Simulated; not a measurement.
{"formula": "BaAg6Ga2", "space_group": "P4/mmm", "property": "plasma frequency and Fermi velocity", "method": {"name": "r²SCAN", "program": "The DFT code and BoltzTraP2 26.3.1", "known_error": "In our tests on 28 metals, its plasma frequencies missed the measured ones by 13% in the median and were mostly too high, most of all in the magnets Fe and FeSn, at 1.7 and 2.6 times the measured."}, "notes": ["BoltzTraP2 interpolated the bands from 660 irreducible k-points. The sums over the Fermi surface are at 300 K, without spin–orbit coupling. The plasma frequency is Drude's, unscreened. All electrons are taken to have one mean free path λ, which isn't calculated. Correlations that make electrons heavier are left out."], "values": {"plasma_frequency_eV": 5.03, "rms_fermi_velocity_1e5_m_per_s": 7.26, "resistivity_times_mean_free_path_1e-16_ohm_m2": 15.4, "lowest_plasma_frequency_eV": 4.68, "highest_plasma_frequency_eV": 5.65, "resistivity_times_mean_free_path_along_best_axis_1e-16_ohm_m2": 12.8, "resistivity_times_mean_free_path_along_worst_axis_1e-16_ohm_m2": 17.1}, "structure": {"cell": {"a": 4.774, "c": 8.213}, "sites": [["Ba", "1a", 0, 0, 0], ["Ag", "1b", 0, 0, 0.5], ["Ag", "1d", 0.5, 0.5, 0.5], ["Ag", "4i", 0, 0.5, 0.3114], ["Ga", "2h", 0.5, 0.5, 0.1587]], "relaxed_in": "r²SCAN", "starting_structure": "a calculated one from the Alexandria database"}, "ground_state": {"method": "r²SCAN", "program": "dft", "energy_above_hull_meV_per_atom": 36, "magnetic_order": "none"}, "notes_on_the_results": {"notes": ["The plasma frequency is 4.68 eV in the ab plane and 5.65 along c, with a root mean square of 5.03. On their own k-mesh, these sums have 0.38 states per eV and atom at the Fermi level.", "The resistivity times λ is 17.1 × 10⁻¹⁶ Ω m² in the ab plane and 12.8 along c, with a harmonic mean of 15.4."]}, "run_times": {"this_property": ["r²SCAN single point with band energies (9 atoms, 256 k-points, bands at 50 k-points): 24 s on 4 vCPUs (AMD EPYC).", "r²SCAN single point with band energies, 6 runs (9 atoms, 256 k-points): from 13 s (bands at 126 k-points) to 24 s (bands at 320 k-points) on 16 vCPUs (AMD EPYC), summing to 1.9 min.", "BoltzTraP2, band interpolation and Boltzmann transport, 4 runs (9 atoms, 7 bands): from 7 s (50 irreducible k-points) to 19 s (660 irreducible k-points) on 4 vCPUs (AMD EPYC), summing to 50 s.", "Together these used 35 vCPU-minutes."]}}